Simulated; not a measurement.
{"series": "Core levels after adsorption of SiMe3(NHSiMe3) on the close-packed faces of bare metals", "what_changes": "the metal", "about": "These values are gathered from the members' own records, and the series may have further members that aren't given here. A pair of members is compared in the methods that have both. The methods disagree on it if two put it in opposite orders, each by more than any stated margin, and it's otherwise too close to tell if one is within that margin. Signs are counted likewise. A percentage is null where the mean size is within the margin. Agreement between methods doesn't show that they're right.", "quantities": [{"quantity": "Si 2p3/2 binding energy from the Fermi level, in eV", "methods_and_checks": ["Plane-wave PAW DFT in VASP 6.6.1, as the difference of total energies with and without a core hole, corrected on a surface for the hole's periodic images. Each functional takes the same structure, which r²SCAN+rVV10 in our DFT code relaxed, mostly from a learned potential's proposal. Each element's binding energies are tied to one measured line, so the functionals' agreement on their size shows little, and it's their changes between members that test them. The runs have a frozen core, and on our test molecules r²SCAN's 2p shifts of Al, Si, P and S were on average 6 to 7% larger than all-electron PySCF's, by up to 0.6 eV, and some metals' were off by as large a share or more. A small shift whose initial- and final-state parts nearly cancel can be off by a larger one. A member with unlike atoms of an element gives the sort that its note names. Unless the quantity names an element, that atom can be of another element from one member to the next, as the one that binds comes first. Outside metals each face has its own zero, its vacuum level, so a change of binding energy between faces includes that of their potentials, and spectra wouldn't show it as it stands. Members can differ in their site and coverage, and their own records have the known errors."], "members": [{"member": "bare Mo(110)", "note": "2p3/2 of Si in SiMe3(NHSiMe3), bonded to N and 3 C; its own record has a doubt; its sort is unchecked against measurements. With a hole in every cell the work function is under 2 eV, so the species probably draws too many electrons.", "r²SCAN": 101.28, "RPBE": 101.21, "PBEsol": 101.14}, {"member": "bare Ru(0001)", "note": "2p3/2 of Si in SiMe3(NHSiMe3), bonded to N and 3 C; its sort is unchecked against measurements", "r²SCAN": 100.56, "RPBE": 100.52, "PBEsol": 100.41}, {"member": "bare Rh(111)", "note": "2p3/2 of Si in SiMe3(NHSiMe3), bonded to N and 3 C; its sort is unchecked against measurements", "r²SCAN": 100.28, "RPBE": 100.25, "PBEsol": 100.11}, {"member": "bare Ta(110)", "note": "2p3/2 of Si in SiMe3(NHSiMe3), bonded to N and 3 C; its sort is unchecked against measurements", "r²SCAN": 101.42, "RPBE": 101.37, "PBEsol": 101.32}, {"member": "bare W(110)", "note": "2p3/2 of Si in SiMe3(NHSiMe3), bonded to N and 3 C; its sort is unchecked against measurements", "r²SCAN": 101.18, "RPBE": 101.14, "PBEsol": 101.09}, {"member": "bare Ir(111)", "note": "2p3/2 of Si in SiMe3(NHSiMe3) (which has no bond to the surface), bonded to N and 3 C; its sort is unchecked against measurements", "r²SCAN": 99.73, "RPBE": 99.76, "PBEsol": 99.65}], "agreement": {"margin": 0.1, "all methods": {"on_each_member's_sign": {"agree": 6, "disagree": 0}, "on_each_pair's_order": {"agree": 14, "disagree": 0, "too_close_to_tell": 1}}, "RPBE against r²SCAN": {"on_each_member's_sign": {"agree": 6, "disagree": 0}, "on_each_pair's_order": {"agree": 14, "disagree": 0, "too_close_to_tell": 1}, "mean_difference": -0.0333, "mean_absolute_difference_as_percent_of_the_mean_size": 0.0, "mean_absolute_difference_in_changes_between_members_as_percent_of_their_mean_size": 4.6}, "PBEsol against r²SCAN": {"on_each_member's_sign": {"agree": 6, "disagree": 0}, "on_each_pair's_order": {"agree": 14, "disagree": 0, "too_close_to_tell": 1}, "mean_difference": -0.122, "mean_absolute_difference_as_percent_of_the_mean_size": 0.1, "mean_absolute_difference_in_changes_between_members_as_percent_of_their_mean_size": 5.6}}}, {"quantity": "shift from free SiMe3(NHSiMe3)'s Si bonded to N and 3 C, in eV", "methods_and_checks": ["Plane-wave PAW DFT in VASP 6.6.1, as the difference of total energies with and without a core hole, corrected on a surface for the hole's periodic images. Each functional takes the same structure, which r²SCAN+rVV10 in our DFT code relaxed, mostly from a learned potential's proposal. Each element's binding energies are tied to one measured line, so the functionals' agreement on their size shows little, and it's their changes between members that test them. The runs have a frozen core, and on our test molecules r²SCAN's 2p shifts of Al, Si, P and S were on average 6 to 7% larger than all-electron PySCF's, by up to 0.6 eV, and some metals' were off by as large a share or more. A small shift whose initial- and final-state parts nearly cancel can be off by a larger one. A member with unlike atoms of an element gives the sort that its note names. Unless the quantity names an element, that atom can be of another element from one member to the next, as the one that binds comes first. Outside metals each face has its own zero, its vacuum level, so a change of binding energy between faces includes that of their potentials, and spectra wouldn't show it as it stands. Members can differ in their site and coverage, and their own records have the known errors."], "members": [{"member": "bare Mo(110)", "note": "2p3/2 of Si in SiMe3(NHSiMe3), bonded to N and 3 C; counted from free SiMe3(NHSiMe3)'s Si bonded to N and 3 C; its own record has a doubt; its sort is unchecked against measurements. With a hole in every cell the work function is under 2 eV, so the species probably draws too many electrons.", "r²SCAN": 0.01, "RPBE": -0.15, "PBEsol": 0.0}, {"member": "bare Ru(0001)", "note": "2p3/2 of Si in SiMe3(NHSiMe3), bonded to N and 3 C; counted from free SiMe3(NHSiMe3)'s Si bonded to N and 3 C; its sort is unchecked against measurements", "r²SCAN": -0.29, "RPBE": -0.41, "PBEsol": -0.3}, {"member": "bare Rh(111)", "note": "2p3/2 of Si in SiMe3(NHSiMe3), bonded to N and 3 C; counted from free SiMe3(NHSiMe3)'s Si bonded to N and 3 C; its sort is unchecked against measurements", "r²SCAN": -0.47, "RPBE": -0.59, "PBEsol": -0.49}, {"member": "bare Ta(110)", "note": "2p3/2 of Si in SiMe3(NHSiMe3), bonded to N and 3 C; counted from free SiMe3(NHSiMe3)'s Si bonded to N and 3 C; its sort is unchecked against measurements", "r²SCAN": 0.41, "RPBE": 0.23, "PBEsol": 0.32}, {"member": "bare W(110)", "note": "2p3/2 of Si in SiMe3(NHSiMe3), bonded to N and 3 C; counted from free SiMe3(NHSiMe3)'s Si bonded to N and 3 C; its sort is unchecked against measurements", "r²SCAN": 0.2, "RPBE": 0.02, "PBEsol": 0.13}, {"member": "bare Ir(111)", "note": "2p3/2 of Si in SiMe3(NHSiMe3) (which has no bond to the surface), bonded to N and 3 C; counted from free SiMe3(NHSiMe3)'s Si bonded to N and 3 C; its sort is unchecked against measurements", "r²SCAN": -0.61, "RPBE": -0.7, "PBEsol": -0.59}], "agreement": {"margin": 0.1, "all methods": {"on_each_member's_sign": {"agree": 4, "disagree": 0, "too_close_to_tell": 2}, "on_each_pair's_order": {"agree": 14, "disagree": 0, "too_close_to_tell": 1}}, "RPBE against r²SCAN": {"on_each_member's_sign": {"agree": 4, "disagree": 0, "too_close_to_tell": 2}, "on_each_pair's_order": {"agree": 15, "disagree": 0}, "mean_difference": -0.142, "mean_absolute_difference_as_percent_of_the_mean_size": 42.7, "mean_absolute_difference_in_changes_between_members_as_percent_of_their_mean_size": 9.0}, "PBEsol against r²SCAN": {"on_each_member's_sign": {"agree": 5, "disagree": 0, "too_close_to_tell": 1}, "on_each_pair's_order": {"agree": 14, "disagree": 0, "too_close_to_tell": 1}, "mean_difference": -0.03, "mean_absolute_difference_as_percent_of_the_mean_size": 11.1, "mean_absolute_difference_in_changes_between_members_as_percent_of_their_mean_size": 10.0}}}, {"quantity": "N 1s binding energy from the Fermi level, in eV", "methods_and_checks": ["Plane-wave PAW DFT in VASP 6.6.1, as the difference of total energies with and without a core hole, corrected on a surface for the hole's periodic images. Each functional takes the same structure, which r²SCAN+rVV10 in our DFT code relaxed, mostly from a learned potential's proposal. Each element's binding energies are tied to one measured line, so the functionals' agreement on their size shows little, and it's their changes between members that test them. The runs have a frozen core, and on our test molecules r²SCAN's 2p shifts of Al, Si, P and S were on average 6 to 7% larger than all-electron PySCF's, by up to 0.6 eV, and some metals' were off by as large a share or more. A small shift whose initial- and final-state parts nearly cancel can be off by a larger one. A member with unlike atoms of an element gives the sort that its note names. Unless the quantity names an element, that atom can be of another element from one member to the next, as the one that binds comes first. Outside metals each face has its own zero, its vacuum level, so a change of binding energy between faces includes that of their potentials, and spectra wouldn't show it as it stands. Members can differ in their site and coverage, and their own records have the known errors."], "members": [{"member": "bare Mo(110)", "note": "1s of N in SiMe3(NHSiMe3), bonded to H and 2 Si, and to Mo of the surface; its sort is unchecked against measurements", "r²SCAN": 398.49, "RPBE": 398.45, "PBEsol": 398.5}, {"member": "bare Ru(0001)", "note": "1s of N in SiMe3(NHSiMe3), bonded to H and 2 Si; its sort is unchecked against measurements", "r²SCAN": 397.43, "RPBE": 397.41, "PBEsol": 397.4}, {"member": "bare Rh(111)", "note": "1s of N in SiMe3(NHSiMe3), bonded to H and 2 Si; its sort is unchecked against measurements", "r²SCAN": 397.26, "RPBE": 397.23, "PBEsol": 397.2}, {"member": "bare Ta(110)", "note": "1s of N in SiMe3(NHSiMe3), bonded to H and 2 Si, and to Ta of the surface; its sort is unchecked against measurements", "r²SCAN": 398.88, "RPBE": 398.86, "PBEsol": 398.92}, {"member": "bare W(110)", "note": "1s of N in SiMe3(NHSiMe3), bonded to H and 2 Si, and to W of the surface; its sort is unchecked against measurements", "r²SCAN": 398.49, "RPBE": 398.49, "PBEsol": 398.55}, {"member": "bare Ir(111)", "note": "1s of N in SiMe3(NHSiMe3) (which has no bond to the surface), bonded to H and 2 Si; its sort is unchecked against measurements", "r²SCAN": 396.74, "RPBE": 396.77, "PBEsol": 396.76}], "agreement": {"margin": 0.1, "all methods": {"on_each_member's_sign": {"agree": 6, "disagree": 0}, "on_each_pair's_order": {"agree": 14, "disagree": 0, "too_close_to_tell": 1}}, "RPBE against r²SCAN": {"on_each_member's_sign": {"agree": 6, "disagree": 0}, "on_each_pair's_order": {"agree": 14, "disagree": 0, "too_close_to_tell": 1}, "mean_difference": -0.0133, "mean_absolute_difference_as_percent_of_the_mean_size": 0.0, "mean_absolute_difference_in_changes_between_members_as_percent_of_their_mean_size": 2.8}, "PBEsol against r²SCAN": {"on_each_member's_sign": {"agree": 6, "disagree": 0}, "on_each_pair's_order": {"agree": 14, "disagree": 0, "too_close_to_tell": 1}, "mean_difference": 0.00667, "mean_absolute_difference_as_percent_of_the_mean_size": 0.0, "mean_absolute_difference_in_changes_between_members_as_percent_of_their_mean_size": 5.3}}}, {"quantity": "shift from free SiMe3(NHSiMe3)'s N bonded to H and 2 Si, in eV", "methods_and_checks": ["Plane-wave PAW DFT in VASP 6.6.1, as the difference of total energies with and without a core hole, corrected on a surface for the hole's periodic images. Each functional takes the same structure, which r²SCAN+rVV10 in our DFT code relaxed, mostly from a learned potential's proposal. Each element's binding energies are tied to one measured line, so the functionals' agreement on their size shows little, and it's their changes between members that test them. The runs have a frozen core, and on our test molecules r²SCAN's 2p shifts of Al, Si, P and S were on average 6 to 7% larger than all-electron PySCF's, by up to 0.6 eV, and some metals' were off by as large a share or more. A small shift whose initial- and final-state parts nearly cancel can be off by a larger one. A member with unlike atoms of an element gives the sort that its note names. Unless the quantity names an element, that atom can be of another element from one member to the next, as the one that binds comes first. Outside metals each face has its own zero, its vacuum level, so a change of binding energy between faces includes that of their potentials, and spectra wouldn't show it as it stands. Members can differ in their site and coverage, and their own records have the known errors."], "members": [{"member": "bare Mo(110)", "note": "1s of N in SiMe3(NHSiMe3), bonded to H and 2 Si, and to Mo of the surface; counted from free SiMe3(NHSiMe3)'s N bonded to H and 2 Si; its sort is unchecked against measurements", "r²SCAN": 0.01, "RPBE": -0.12, "PBEsol": 0.05}, {"member": "bare Ru(0001)", "note": "1s of N in SiMe3(NHSiMe3), bonded to H and 2 Si; counted from free SiMe3(NHSiMe3)'s N bonded to H and 2 Si; its sort is unchecked against measurements", "r²SCAN": -0.63, "RPBE": -0.75, "PBEsol": -0.62}, {"member": "bare Rh(111)", "note": "1s of N in SiMe3(NHSiMe3), bonded to H and 2 Si; counted from free SiMe3(NHSiMe3)'s N bonded to H and 2 Si; its sort is unchecked against measurements", "r²SCAN": -0.72, "RPBE": -0.82, "PBEsol": -0.71}, {"member": "bare Ta(110)", "note": "1s of N in SiMe3(NHSiMe3), bonded to H and 2 Si, and to Ta of the surface; counted from free SiMe3(NHSiMe3)'s N bonded to H and 2 Si; its sort is unchecked against measurements", "r²SCAN": 0.66, "RPBE": 0.49, "PBEsol": 0.61}, {"member": "bare W(110)", "note": "1s of N in SiMe3(NHSiMe3), bonded to H and 2 Si, and to W of the surface; counted from free SiMe3(NHSiMe3)'s N bonded to H and 2 Si; its sort is unchecked against measurements", "r²SCAN": 0.3, "RPBE": 0.15, "PBEsol": 0.28}, {"member": "bare Ir(111)", "note": "1s of N in SiMe3(NHSiMe3) (which has no bond to the surface), bonded to H and 2 Si; counted from free SiMe3(NHSiMe3)'s N bonded to H and 2 Si; its sort is unchecked against measurements", "r²SCAN": -0.81, "RPBE": -0.9, "PBEsol": -0.79}], "agreement": {"margin": 0.1, "all methods": {"on_each_member's_sign": {"agree": 5, "disagree": 0, "too_close_to_tell": 1}, "on_each_pair's_order": {"agree": 13, "disagree": 0, "too_close_to_tell": 2}}, "RPBE against r²SCAN": {"on_each_member's_sign": {"agree": 5, "disagree": 0, "too_close_to_tell": 1}, "on_each_pair's_order": {"agree": 13, "disagree": 0, "too_close_to_tell": 2}, "mean_difference": -0.127, "mean_absolute_difference_as_percent_of_the_mean_size": 24.3, "mean_absolute_difference_in_changes_between_members_as_percent_of_their_mean_size": 5.1}, "PBEsol against r²SCAN": {"on_each_member's_sign": {"agree": 5, "disagree": 0, "too_close_to_tell": 1}, "on_each_pair's_order": {"agree": 13, "disagree": 0, "too_close_to_tell": 2}, "mean_difference": 0.00167, "mean_absolute_difference_as_percent_of_the_mean_size": 4.8, "mean_absolute_difference_in_changes_between_members_as_percent_of_their_mean_size": 5.2}}}, {"quantity": "C 1s binding energy from the Fermi level, in eV", "methods_and_checks": ["Plane-wave PAW DFT in VASP 6.6.1, as the difference of total energies with and without a core hole, corrected on a surface for the hole's periodic images. Each functional takes the same structure, which r²SCAN+rVV10 in our DFT code relaxed, mostly from a learned potential's proposal. Each element's binding energies are tied to one measured line, so the functionals' agreement on their size shows little, and it's their changes between members that test them. The runs have a frozen core, and on our test molecules r²SCAN's 2p shifts of Al, Si, P and S were on average 6 to 7% larger than all-electron PySCF's, by up to 0.6 eV, and some metals' were off by as large a share or more. A small shift whose initial- and final-state parts nearly cancel can be off by a larger one. A member with unlike atoms of an element gives the sort that its note names. Unless the quantity names an element, that atom can be of another element from one member to the next, as the one that binds comes first. Outside metals each face has its own zero, its vacuum level, so a change of binding energy between faces includes that of their potentials, and spectra wouldn't show it as it stands. Members can differ in their site and coverage, and their own records have the known errors."], "members": [{"member": "bare Mo(110)", "note": "1s of C in SiMe3(NHSiMe3), bonded to 3 H and Si, and to Mo of the surface; its sort is unchecked against measurements", "r²SCAN": 284.08, "RPBE": 284.09, "PBEsol": 284.07}, {"member": "bare Ru(0001)", "note": "1s of C in SiMe3(NHSiMe3), bonded to 3 H and Si; its own record has a doubt; its sort is unchecked against measurements. With a hole in every cell the work function is under 2 eV, so the species probably draws too many electrons.", "r²SCAN": 284.64, "RPBE": 284.63, "PBEsol": 284.53}, {"member": "bare Rh(111)", "note": "1s of C in SiMe3(NHSiMe3), bonded to 3 H and Si; the mean of 5 at 283.74 and 1 at 283.31 in r²SCAN; its sort is unchecked against measurements", "r²SCAN": 283.67, "RPBE": 283.71, "PBEsol": 283.58}, {"member": "bare Ta(110)", "note": "1s of C in SiMe3(NHSiMe3), bonded to 3 H and Si, and to Ta of the surface; its sort is unchecked against measurements", "r²SCAN": 284.03, "RPBE": 284.07, "PBEsol": 284.08}, {"member": "bare W(110)", "note": "1s of C in SiMe3(NHSiMe3), bonded to 3 H and Si, and to W of the surface; its sort is unchecked against measurements", "r²SCAN": 283.92, "RPBE": 283.98, "PBEsol": 283.98}, {"member": "bare Ir(111)", "note": "1s of C in SiMe3(NHSiMe3) (which has no bond to the surface), bonded to 3 H and Si; its own record has a doubt; its sort is unchecked against measurements. With a hole in every cell the work function is under 2 eV, so the species probably draws too many electrons.", "r²SCAN": 283.78, "RPBE": 283.96, "PBEsol": 283.79}], "agreement": {"margin": 0.1, "all methods": {"on_each_member's_sign": {"agree": 6, "disagree": 0}, "on_each_pair's_order": {"agree": 11, "disagree": 0, "too_close_to_tell": 4}}, "RPBE against r²SCAN": {"on_each_member's_sign": {"agree": 6, "disagree": 0}, "on_each_pair's_order": {"agree": 12, "disagree": 0, "too_close_to_tell": 3}, "mean_difference": 0.0533, "mean_absolute_difference_as_percent_of_the_mean_size": 0.0, "mean_absolute_difference_in_changes_between_members_as_percent_of_their_mean_size": 18.8}, "PBEsol against r²SCAN": {"on_each_member's_sign": {"agree": 6, "disagree": 0}, "on_each_pair's_order": {"agree": 12, "disagree": 0, "too_close_to_tell": 3}, "mean_difference": -0.015, "mean_absolute_difference_as_percent_of_the_mean_size": 0.0, "mean_absolute_difference_in_changes_between_members_as_percent_of_their_mean_size": 22.0}}}, {"quantity": "shift from free SiMe3(NHSiMe3)'s C bonded to 3 H and Si, in eV", "methods_and_checks": ["Plane-wave PAW DFT in VASP 6.6.1, as the difference of total energies with and without a core hole, corrected on a surface for the hole's periodic images. Each functional takes the same structure, which r²SCAN+rVV10 in our DFT code relaxed, mostly from a learned potential's proposal. Each element's binding energies are tied to one measured line, so the functionals' agreement on their size shows little, and it's their changes between members that test them. The runs have a frozen core, and on our test molecules r²SCAN's 2p shifts of Al, Si, P and S were on average 6 to 7% larger than all-electron PySCF's, by up to 0.6 eV, and some metals' were off by as large a share or more. A small shift whose initial- and final-state parts nearly cancel can be off by a larger one. A member with unlike atoms of an element gives the sort that its note names. Unless the quantity names an element, that atom can be of another element from one member to the next, as the one that binds comes first. Outside metals each face has its own zero, its vacuum level, so a change of binding energy between faces includes that of their potentials, and spectra wouldn't show it as it stands. Members can differ in their site and coverage, and their own records have the known errors."], "members": [{"member": "bare Mo(110)", "note": "1s of C in SiMe3(NHSiMe3), bonded to 3 H and Si, and to Mo of the surface; counted from free SiMe3(NHSiMe3)'s C bonded to 3 H and Si; its sort is unchecked against measurements", "r²SCAN": -0.94, "RPBE": -1.08, "PBEsol": -0.88}, {"member": "bare Ru(0001)", "note": "1s of C in SiMe3(NHSiMe3), bonded to 3 H and Si; counted from free SiMe3(NHSiMe3)'s C bonded to 3 H and Si; its own record has a doubt; its sort is unchecked against measurements. With a hole in every cell the work function is under 2 eV, so the species probably draws too many electrons.", "r²SCAN": 0.1, "RPBE": -0.05, "PBEsol": 0.06}, {"member": "bare Rh(111)", "note": "1s of C in SiMe3(NHSiMe3), bonded to 3 H and Si; the mean of 5 at -0.71 and 1 at -1.14 in r²SCAN; counted from free SiMe3(NHSiMe3)'s C bonded to 3 H and Si; its sort is unchecked against measurements", "r²SCAN": -0.78, "RPBE": -0.88, "PBEsol": -0.76}, {"member": "bare Ta(110)", "note": "1s of C in SiMe3(NHSiMe3), bonded to 3 H and Si, and to Ta of the surface; counted from free SiMe3(NHSiMe3)'s C bonded to 3 H and Si; its sort is unchecked against measurements", "r²SCAN": -0.66, "RPBE": -0.82, "PBEsol": -0.68}, {"member": "bare W(110)", "note": "1s of C in SiMe3(NHSiMe3), bonded to 3 H and Si, and to W of the surface; counted from free SiMe3(NHSiMe3)'s C bonded to 3 H and Si; its sort is unchecked against measurements", "r²SCAN": -0.75, "RPBE": -0.9, "PBEsol": -0.74}, {"member": "bare Ir(111)", "note": "1s of C in SiMe3(NHSiMe3) (which has no bond to the surface), bonded to 3 H and Si; counted from free SiMe3(NHSiMe3)'s C bonded to 3 H and Si; its own record has a doubt; its sort is unchecked against measurements. With a hole in every cell the work function is under 2 eV, so the species probably draws too many electrons.", "r²SCAN": -0.25, "RPBE": -0.24, "PBEsol": -0.2}], "agreement": {"margin": 0.1, "all methods": {"on_each_member's_sign": {"agree": 5, "disagree": 0, "too_close_to_tell": 1}, "on_each_pair's_order": {"agree": 12, "disagree": 0, "too_close_to_tell": 3}}, "RPBE against r²SCAN": {"on_each_member's_sign": {"agree": 5, "disagree": 0, "too_close_to_tell": 1}, "on_each_pair's_order": {"agree": 12, "disagree": 0, "too_close_to_tell": 3}, "mean_difference": -0.115, "mean_absolute_difference_as_percent_of_the_mean_size": 20.4, "mean_absolute_difference_in_changes_between_members_as_percent_of_their_mean_size": 14.7}, "PBEsol against r²SCAN": {"on_each_member's_sign": {"agree": 5, "disagree": 0, "too_close_to_tell": 1}, "on_each_pair's_order": {"agree": 12, "disagree": 0, "too_close_to_tell": 3}, "mean_difference": 0.0133, "mean_absolute_difference_as_percent_of_the_mean_size": 5.7, "mean_absolute_difference_in_changes_between_members_as_percent_of_their_mean_size": 10.5}}}, {"quantity": "shift from the substrate's own line, of a surface atom that the species has changed, in eV", "methods_and_checks": ["Plane-wave PAW DFT in VASP 6.6.1, as the difference of total energies with and without a core hole, corrected on a surface for the hole's periodic images. Each functional takes the same structure, which r²SCAN+rVV10 in our DFT code relaxed, mostly from a learned potential's proposal. Each element's binding energies are tied to one measured line, so the functionals' agreement on their size shows little, and it's their changes between members that test them. The runs have a frozen core, and on our test molecules r²SCAN's 2p shifts of Al, Si, P and S were on average 6 to 7% larger than all-electron PySCF's, by up to 0.6 eV, and some metals' were off by as large a share or more. A small shift whose initial- and final-state parts nearly cancel can be off by a larger one. A member with unlike atoms of an element gives the sort that its note names. Unless the quantity names an element, that atom can be of another element from one member to the next, as the one that binds comes first. Outside metals each face has its own zero, its vacuum level, so a change of binding energy between faces includes that of their potentials, and spectra wouldn't show it as it stands. Members can differ in their site and coverage, and their own records have the known errors."], "members": [{"member": "bare Mo(110)", "note": "3d5/2 of surface Mo bonded to 10 Mo, and to N of the species; its sort is unchecked against measurements", "r²SCAN": -0.09, "RPBE": -0.11, "PBEsol": -0.09}, {"member": "bare Ru(0001)", "note": "3d5/2 of surface Ru bonded to H and 9 Ru; its sort is unchecked against measurements", "r²SCAN": -0.3, "RPBE": -0.3, "PBEsol": -0.26}, {"member": "bare Rh(111)", "note": "3d5/2 of surface Rh bonded to H and 9 Rh; its sort is unchecked against measurements", "r²SCAN": -0.34, "RPBE": -0.36, "PBEsol": -0.34}, {"member": "bare Ta(110)", "note": "4f7/2 of surface Ta bonded to 10 Ta, and to N of the species; its sort is unchecked against measurements", "r²SCAN": 0.85, "RPBE": 0.8, "PBEsol": 0.82}, {"member": "bare W(110)", "note": "4f7/2 of surface W bonded to 10 W, and to N of the species; its sort is unchecked against measurements", "r²SCAN": -0.07, "RPBE": -0.06, "PBEsol": -0.05}], "agreement": {"margin": 0.1, "all methods": {"on_each_member's_sign": {"agree": 3, "disagree": 0, "too_close_to_tell": 2}, "on_each_pair's_order": {"agree": 8, "disagree": 0, "too_close_to_tell": 2}}, "RPBE against r²SCAN": {"on_each_member's_sign": {"agree": 3, "disagree": 0, "too_close_to_tell": 2}, "on_each_pair's_order": {"agree": 8, "disagree": 0, "too_close_to_tell": 2}, "mean_difference": -0.016, "mean_absolute_difference_as_percent_of_the_mean_size": 6.1, "mean_absolute_difference_in_changes_between_members_as_percent_of_their_mean_size": 5.4}, "PBEsol against r²SCAN": {"on_each_member's_sign": {"agree": 3, "disagree": 0, "too_close_to_tell": 2}, "on_each_pair's_order": {"agree": 8, "disagree": 0, "too_close_to_tell": 2}, "mean_difference": 0.006, "mean_absolute_difference_as_percent_of_the_mean_size": 5.5, "mean_absolute_difference_in_changes_between_members_as_percent_of_their_mean_size": 6.1}}}]}